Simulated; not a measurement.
{"formula": "CoPt", "space_group": "Cm", "property": "magnetic ground state among collinear orders", "method": {"name": "r²SCAN", "program": "dft", "known_error": "On metals of V to Ni other than oxides and halides in our tests, it told rightly whether a magnet has a net moment or is an antiferromagnet in 82 of 96, made strong magnets' net moments 14% too large on average, and gave moments to 13 of 22 that have no magnetic order. Its competing phases and elements may have used any of our builds. Put on one zero, their energies agreed within 0.13 meV per atom in nine of ten, but about one magnetic run in fifty ended in another state."}, "notes": ["The moments are spins alone, and a site's is that within a sphere whose radius is about 0.4 of its atom's shortest bond.", "A label such as Co1 counts that element's sites, in the structure's order.", "The values with spin–orbit coupling rest on a further run, with no atom moved and the spins started along c. All the others leave it out.", "Moments that are too large can reverse the polarisation's sign, as they do in iron.", "r²SCAN puts the magnetic metals Cr, Fe and Co too low in energy beside many of their compounds, so one that has been made can seem unstable, most of all where that element is among its competing phases.", "In our tests r²SCAN made most magnetic metals' net moments too large, a few by over half. A weak moment can be several times too large, and even a large one may not be real."], "caution": "Some of these results are doubtful; see the notes after them.", "structure": {"cell": {"a": 9.673, "b": 2.686, "c": 6.405, "beta": 106.09}, "sites": [["Co", "2a", 0, 0, 0], ["Co", "2a", 0.0624, 0, 0.5881], ["Co", "2a", 0.3936, 0, 0.2642], ["Pt", "2a", 0.3555, 0, 0.661], ["Pt", "2a", 0.6659, 0, 0.3192], ["Pt", "2a", 0.719, 0, 0.927]], "relaxed_in": "r²SCAN", "starting_structure": "a calculated one from the Alexandria database"}, "values": {"magnetic_order": "ferromagnetic", "kind_of_order_is_decided_in_this_method": true, "net_moment_μB_per_formula_unit": 2.42, "magnetisation_T": 1.06, "site_moments_μB": {"Co1": 2.18, "Co2": 2.18, "Co3": 2.17, "Pt1": 0.37, "Pt2": 0.42, "Pt3": 0.39}, "spin_polarisation_at_fermi_level_percent": -62, "with_spin_orbit": {"sizes_of_spin_moments_μB": {"Co": 2.17, "Pt": 0.39}, "net_spin_moment_μB_per_formula_unit": 2.41}, "without_it_on_the_same_k_points": {"sizes_of_spin_moments_μB": {"Co": 2.18, "Pt": 0.4}, "net_spin_moment_μB_per_formula_unit": 2.44}, "list_of_orders": [{"order": "parallel spins", "energy_meV_per_magnetic_atom": 0}, {"order": "spins opposed in none of the Co1–Co3 pairs at 2.59 Å, none of the Co2–Co3 pairs at 2.63 Å, all of the Co1–Co2 pairs at 2.86 Å and none of the Co1–Co3 pairs at 3.71 Å", "energy_meV_per_magnetic_atom": 80}, {"order": "spins opposed in none of the Co1–Co3 pairs at 2.59 Å, none of the Co2–Co3 pairs at 2.63 Å, none of the Co1–Co2 pairs at 2.86 Å and all of the Co1–Co3 pairs at 3.71 Å", "energy_meV_per_magnetic_atom": 99}, {"order": "spins opposed in all of the Co1–Co3 pairs at 2.59 Å, none of the Co2–Co3 pairs at 2.63 Å, none of the Co1–Co2 pairs at 2.86 Å and all of the Co1–Co3 pairs at 3.71 Å", "energy_meV_per_magnetic_atom": 149}]}, "measured": ["Measured on CoPt (P4/mmm): net moment 1.2 μB/atom.", "Measured on CoPt (L1_0, P4/mmm): saturation magnetisation 1.01 T (298 K).", "Measured on CoPt (L1_0, P4/mmm): saturation magnetisation 1 T (298 K).", "Measured on CoPt (L1_0, P4/mmm): saturation magnetisation 0.99 T (298 K).", "Measured on CoPt (tetragonal, P4/mmm): saturation moment per atom 1.18 μB.", "Measured on CoPt (tetragonal, P4/mmm): saturation moment per atom 1.18 μB (low temperature)."], "ground_state": {"method": "r²SCAN", "program": "dft", "energy_above_hull_meV_per_atom": 49}, "notes_on_the_results": {"notes": ["By their coarse meshes of k-points, the list's energies can be several meV off.", "The polarisation is averaged over about 0.1 eV, and is negative since it favours the minority spin.", "Another structure of this formula, a measured one (COD 1525472) in space group P4/mmm, lies 47 meV per atom below the crystal.", "This is the lowest state found from 26 collinear starts. The list's distances and energies, per Co, are from rougher runs with fewer k-points, on the structure relaxed from parallel spins. With the two compared states relaxed and with the full k-points, the best other state lies 48 meV per Co higher. The list leaves out further states, from +127 up.", "The best other state, which lay at +80 meV per Co in the rougher runs, has relaxed into a structure that differs from the ground state's by a strain of up to 6.6% and shifts of up to 0.21 Å. A start with parallel spins that is relaxed from there reaches no clearly lower form."]}}